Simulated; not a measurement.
{"formula": "MgCoSb", "space_group": "R-3m", "property": "plasma frequency and Fermi velocity", "method": {"name": "r²SCAN", "program": "The DFT code and BoltzTraP2 26.3.1", "known_error": "In our tests on 28 metals, its plasma frequencies missed the measured ones by 13% in the median and were mostly too high, most of all in the magnets Fe and FeSn, at 1.7 and 2.6 times the measured."}, "notes": ["BoltzTraP2 interpolated the bands from 282 irreducible k-points. The sums over the Fermi surface are at 300 K, without spin–orbit coupling, averaged over magnetic domains. The plasma frequency is Drude's, unscreened. All electrons are taken to have one mean free path λ, which isn't calculated. Correlations that make electrons heavier are left out.", "These are the figures of the magnetic order that is given, and can change much with that order.", "The remaining notes are on the crystal's structure and ground state.", "r²SCAN puts the magnetic metals Cr, Fe and Co too low in energy beside many of their compounds, so one that has been made can seem unstable, most of all where that element is among its competing phases.", "r²SCAN can give a metal moments that are too large, or that the real one lacks, and can choose the wrong order."], "caution": "The crystal's structure or ground state is in some doubt; see the notes after the results.", "values": {"plasma_frequency_eV": 2.8, "rms_fermi_velocity_1e5_m_per_s": 3.42, "resistivity_times_mean_free_path_1e-16_ohm_m2": 23.4, "lowest_plasma_frequency_eV": 2.76, "highest_plasma_frequency_eV": 2.87, "resistivity_times_mean_free_path_along_best_axis_1e-16_ohm_m2": 22.5, "resistivity_times_mean_free_path_along_worst_axis_1e-16_ohm_m2": 23.8}, "structure": {"cell": {"a": 4.318, "c": 20.074}, "sites": [["Mg", "6c", 0, 0, 0.2382], ["Co", "6c", 0, 0, 0.3699], ["Sb", "3a", 0, 0, 0], ["Sb", "3b", 0, 0, 0.5]], "relaxed_in": "r²SCAN", "starting_structure": "a calculated one from the Alexandria database"}, "ground_state": {"method": "r²SCAN", "program": "dft", "energy_above_hull_meV_per_atom": 165, "magnetic_order": "antiferromagnetic"}, "notes_on_the_results": {"notes": ["The plasma frequency is 2.76 eV in the ab plane and 2.87 along c, with a root mean square of 2.80. On their own k-mesh, these sums have 0.46 states per eV and atom at the Fermi level.", "The resistivity times λ is 23.8 × 10⁻¹⁶ Ω m² in the ab plane and 22.5 along c, with a harmonic mean of 23.4.", "The remaining notes are on the crystal's structure and ground state.", "Another structure of this formula, one from Alexandria in space group P4/nmm, lies 68 meV per atom below the crystal.", "In its magnetic order, a distortion strains the crystal by up to 0.3% and shifts atoms by up to 0.02 Å, which is averaged out in the structure that is given."]}, "run_times": {"this_property": ["r²SCAN single point with band energies, 3 runs (12 atoms, 432 k-points, spin-polarised): from 29 s (bands at 282 k-points) to 45 s (bands at 121 k-points) on 16 vCPUs, summing to 1.9 min.", "BoltzTraP2, band interpolation and Boltzmann transport, 2 runs (12 atoms, 16 bands): 3 s (121 irreducible k-points) and 4 s (282 irreducible k-points) on 4 vCPUs (AMD EPYC).", "Together these used 31 vCPU-minutes."]}}